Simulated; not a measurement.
{"step": "CCHCHC* → CHCHC* + C*", "face": "Ru(0001)", "about": "Part of a network of reactions for the thermal atomic layer deposition of Ru on itself. The slab was cut from the crystal at rev-vdW-DF2's lattice (a = 2.711, c = 4.276 Å), and is 6.4 Å thick, with its lowest 50% of atoms held. In rev-vdW-DF2's tests of this slab with Cl, CO and an adatom, a finer k-mesh than the energies' moved an energy of adsorption by up to 0.01 eV (0.5%), a wider cell (where the site was the same) by 0.01 eV (0.6%), and more held layers by 0.07 eV (3.3%), where the percentages are of those energies' mean size.", "method": "Plane-wave PAW DFT in our DFT code. rev-vdW-DF2 made the structures and vibrations, from starts that learned potentials proposed, and r²SCAN+rVV10, optB88-vdW and RPBE are single points on those structures. optB88-vdW is close kin to rev-vdW-DF2, so their agreement shows little, and RPBE has no dispersion, so it binds large fragments too weakly. A star marks what is adsorbed. Each fragment is alone in its cell on a clean face, where a film that grows is crowded and rough. Energies are electronic, with no zero-point energy unless they say so. The slab is Ru64, with its lowest 32 atoms held, in a cell of 1.02 nm² by 22.5 Å, with a dipole correction. Its k-mesh is 2×2 shifted for structures and 3×3 shifted for energies, which are extrapolated from a Gaussian smearing of 0.2 eV. Each energy had a search for lower electronic states. rev-vdW-DF2's also tested for a magnet, and the other methods have spin only where it found one. Wavenumbers are with the slab held still, so by the reduced mass the stretch of a bond to one of its atoms is too low, by up to about half where that atom is much the lighter. Reactants and products are each at their lowest found, and apart, from runs that aren't among those timed here. Atoms count as bonded within 1.22 times the sum of their covalent radii plus 0.1 Å, and hollows of different stacking aren't told apart.", "search": "The learned potential PET-MAD began 18 scans and 40 guesses with the bonds half made, and refined the lowest, which it also tried at 24 other places. Another learned potential climbed from 32 copies of the lowest tops. DFT tried 1 of the lowest paths, and a lower one may exist. Moves between sites and conformers are taken to be faster than the step. One calculator jumped between all these structures, which is the likely cause of any warning on its trajectory's energy.", "known_errors": ["Against 15 barriers of small molecules on Ru, Rh, Ir and NiAl, derived from measurements (three are those of functionals that match molecular beams, one of them RPBE), the mean absolute error was 0.41 eV (46% of the mean size) in rev-vdW-DF2, 0.50 (55%) in r²SCAN+rVV10, 0.35 (39%) in optB88-vdW and 0.16 (18%) in RPBE. On average rev-vdW-DF2 put the 7 from the gas 0.56 eV (77%) too low, the 5 splittings on the surface 0.29 eV (31%) too low and the 3 recombinations 0.28 eV (22%) too high. In rev-vdW-DF2, 29 differences between them of over 0.2 eV (0.87 on average) were 58% off, and 86% had the right sign. So rev-vdW-DF2 missed our pass mark (0.2 eV and 25%, with differences under 50% off and 85% right in sign). RPBE met it. Trends between faces are barely tested. No measured case had a halogen, a precursor or a large ligand, or was on Mo or a silicide.", "A random 162 steps were searched again on PET-MAD alone, about three times as hard and from another seed. In rev-vdW-DF2 its top was over 0.1 eV lower (about 14% of a typical barrier) in 24, and that much higher in 11. Only 10 of the lower ones were converged saddles that lead to the products, and those were at most 0.5 eV lower.", "As a test of the program alone, VASP made r²SCAN+rVV10 single points on the same structures for 1099 steps of smaller fragments without spin. Its barriers differed from our DFT code's by a mean 0.004 eV (0.6% of their mean size), and by at most 0.03."], "outcome": "The top is a saddle that was converged on DFT's forces, with a negative curvature along its mode. DFT relaxations from its two sides gave the structures before and after it. Those could stop at 0.05 eV/Å, so either may be a shelf and no true minimum.", "top_above_the_reactants_eV": {"rev-vdW-DF2": 1.3, "r²SCAN+rVV10": 1.3, "optB88-vdW": 1.33, "RPBE": 1.35, "range": "0.05 eV, 4% of their mean size (0.03 eV without RPBE)"}, "reaction_energy_eV": {"rev-vdW-DF2": 0.28, "r²SCAN+rVV10": 0.14, "optB88-vdW": 0.3, "RPBE": 0.34, "range": "0.20 eV, 75% of their mean size (0.16 eV without RPBE)", "signs": "agree"}, "rates": {"about": "By transition-state theory, at kT/h over the highest in free energy of the top and the two sides, with no tunnelling, diffusion or count of equivalent paths. Where two fragments meet, a constant is per site, and is to be multiplied by both coverages. The adsorbate's atoms vibrate harmonically on a rigid slab, with imaginary modes and those under 50 cm⁻¹ raised to that, which understates the entropy of what is loosely bound.", "°C": [200, 300, 400], "forward": {"rev-vdW-DF2_zero_point_change_to_the_top_eV": -0.06, "rev-vdW-DF2_prefactor_over_the_top_at_300_°C_per_s": "7.3e+12", "log10_rate_constant_per_s": {"rev-vdW-DF2": [-0.4, 1.9, 3.6], "r²SCAN+rVV10": [-0.4, 2.0, 3.6], "optB88-vdW": [-0.7, 1.7, 3.4], "RPBE": [-1.0, 1.5, 3.2], "range": [0.6, 0.5, 0.4], "range_without_RPBE": [0.3, 0.3, 0.2]}}, "backward": {"rev-vdW-DF2_zero_point_change_to_the_top_eV": -0.01, "rev-vdW-DF2_prefactor_over_the_top_at_300_°C_per_s": "6.3e+12", "log10_rate_constant_per_s": {"rev-vdW-DF2": [2.0, 3.9, 5.3], "r²SCAN+rVV10": [0.5, 2.7, 4.2], "optB88-vdW": [1.8, 3.8, 5.1], "RPBE": [2.1, 4.0, 5.4], "range": [1.6, 1.3, 1.2], "range_without_RPBE": [1.5, 1.2, 1.1]}}}, "in_rev-vdW-DF2": {"apart": {"CCHCHC*": "C to 3 Ru (×2); C to 1 Ru (×2)", "C*": "C to 3 Ru", "CHCHC*": "C to 3 Ru; C to 1 Ru; C to 2 Ru"}, "along_the_path": {"before": {"eV_against_the_top_on_the_structures_mesh": -1.31, "parting_C4–C6_Å": 1.43, "bonded": "C to 3 Ru (×2); C to 1 Ru (×2)"}, "top": {"eV_against_the_top_on_the_structures_mesh": 0.0, "parting_C4–C6_Å": 2.0, "bonded": "C to 3 Ru (×2); C to 1 Ru; C to 2 Ru"}, "after": {"eV_against_the_top_on_the_structures_mesh": -0.62, "parting_C4–C6_Å": 2.73, "bonded": "C to 3 Ru (×3); C to 1 Ru"}}, "at_the_top": {"bonds_to_the_slab_Å": {"C1–Ru(s)": [1.98, 2.0, 2.1], "C2–Ru(s)": [2.24], "C4–Ru(s)": [2.12, 2.48], "C6–Ru(s)": [1.96, 1.96, 1.97]}, "own_bonds_Å": {"C1–C2": 1.43, "C2–H3": 1.09, "C2–C4": 1.42, "C4–H5": 1.1}, "bader_charge_e": -1.14, "bader_charges_e": {"C1": -0.48, "C2": -0.06, "H3": 0.07, "C4": -0.2, "H5": 0.07, "C6": -0.53}, "work_function_eV": {"clean": 5.3, "with_it": 4.93}, "d_band_centre_of_the_bonded_atoms_when_clean_eV": -1.46, "largest_move_of_a_slab_atom_Å": 0.14, "wavenumbers_cm-1": "451i 238 300 401 430 474 486 520 548 662 755 864 1030 1128 1178 1292 3012 3048", "structure_Å": "C1 0.00 0.00 1.28; C2 0.41 1.03 2.19; H3 -0.19 1.35 3.04; C4 1.68 1.63 1.93; H5 2.06 2.35 2.67; C6 2.72 0.09 1.19; Ru(s) -1.40 -0.75 0.10; Ru(s) 0.02 1.74 0.09; Ru(s) 1.38 -0.79 0.06; Ru(s) 2.73 1.71 0.09; Ru(s) 4.14 -0.72 0.10"}}, "run_times": ["a search for a fragment's poses with the learned potential PET-MAD (70 atoms): 172 s on 16 vCPUs (AMD EPYC).", "a search for a step's saddles with the learned potential PET-MAD (70 atoms): 769 s on 16 vCPUs (AMD EPYC).", "rev-vdW-DF2 search for a saddle and its ends in our DFT code, with the learned potential PET-MAD choosing the steps (70 atoms): 306 s on 16 vCPUs (AMD EPYC).", "rev-vdW-DF2 relaxation of a slab in our DFT code (64 atoms): 29 s on 16 vCPUs (AMD EPYC).", "rev-vdW-DF2 single point on a slab in our DFT code, with a search for lower electronic states, 3 runs (64 to 70 atoms): 16 to 310 s each on 16 vCPUs (AMD EPYC).", "r²SCAN+rVV10 single point on a slab in our DFT code, with a search for lower electronic states, 2 runs (64 to 70 atoms): 130 to 156 s each on 16 vCPUs (AMD EPYC).", "optB88-vdW single point on a slab in our DFT code, with a search for lower electronic states, 2 runs (64 to 70 atoms): 32 to 43 s each on 16 vCPUs (AMD EPYC).", "RPBE single point on a slab in our DFT code, with a search for lower electronic states, 2 runs (64 to 70 atoms): 24 to 34 s each on 16 vCPUs (AMD EPYC).", "searches for saddles and their ends with a learned potential, and not DFT (70 atoms): 20 s on one shared H100.", "rev-vdW-DF2 force constants of an adsorbate by finite differences in our DFT code (70 atoms): 469 s on 16 vCPUs (AMD EPYC)."]}